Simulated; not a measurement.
{"formula": "Ba2PtSb2", "space_group": "C2/m", "property": "band gap", "method": {"name": "HSE06, without phonons or spin–orbit coupling, but for the values that name the coupling", "program": "dft", "known_error": "In our tests HSE06 closed several narrow gaps, of up to 0.3 eV, and an optical one of 0.75 eV. A zero can also be false where the real crystal has a lower symmetry."}, "values": {"band_gap_eV": 0.0, "band_gap_with_spin_orbit_eV": 0.0}, "structure": {"cell": {"a": 12.683, "b": 4.495, "c": 12.39, "beta": 109.53}, "sites": [["Ba", "4i", 0.0775, 0, 0.3946], ["Ba", "4i", 0.3086, 0, 0.8622], ["Pt", "4i", 0.4267, 0, 0.1897], ["Sb", "4i", 0.0504, 0, 0.9094], ["Sb", "4i", 0.3414, 0, 0.3556]], "relaxed_in": "r²SCAN+rVV10", "starting_structure": "a calculated one from the Alexandria database"}, "ground_state": {"method": "r²SCAN+rVV10", "program": "dft", "energy_above_hull_meV_per_atom": 30, "band_gap_eV": 0.0, "band_gap_with_spin_orbit_eV": 0.0, "magnetic_order": "none"}, "notes_on_the_results": {"notes": ["When HSE06 is made self-consistent with spin–orbit coupling, there is still no gap."]}, "run_times": {"this_property": ["HSE06 single point with band energies (10 atoms, 54 k-points, bands at 10 k-points): 6.0 min on 16 vCPUs (AMD EPYC).", "r²SCAN+SOC single point with band energies (10 atoms, 108 k-points, with a search for the band edges over many further k-points): 55 s on 16 vCPUs (AMD EPYC).", "HSE06+SOC single point with band energies (10 atoms, 54 k-points, bands at 4 k-points): 3.0 min on 32 vCPUs (AMD EPYC).", "r²SCAN single point (10 atoms, 30 k-points): 5 s on 4 vCPUs (AMD EPYC).", "r²SCAN single point (10 atoms, 288 k-points): 16 s on 16 vCPUs (AMD EPYC).", "r²SCAN single point with band energies (10 atoms, 162 k-points, bands at 218 k-points): 20 s on 16 vCPUs (AMD EPYC).", "Together these used 3.6 vCPU-hours."]}}